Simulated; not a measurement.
{"formula": "Hf2TiPd3", "space_group": "Cmmm", "property": "magnetic ground state among collinear orders", "method": {"name": "r²SCAN", "program": "dft", "known_error": "On metals with no moment on V to Ni or in an f shell in our tests, it told rightly whether a magnet has a net moment or is an antiferromagnet in 4 of 7, gave moments to 7 of 18 that have no magnetic order, and made weak magnets' moments several times too large. Its competing phases and elements may have used any of our builds. Put on one zero, their energies agreed within 0.13 meV per atom in nine of ten, but about one magnetic run in fifty ended in another state."}, "notes": ["The moments are spins alone, and a site's is that within a sphere whose radius is about 0.4 of its atom's shortest bond.", "A label such as Pd2 counts that element's sites, in the structure's order.", "The values with spin–orbit coupling rest on a further run, with no atom moved and the spins started along c. All the others leave it out.", "r²SCAN can give a metal moments that are too large, or that the real one lacks, and can choose the wrong order."], "caution": "Some of these results are doubtful; see the notes after them.", "values": {"magnetic_order": "antiferromagnetic", "kind_of_order_is_decided_in_this_method": true, "net_moment_μB_per_formula_unit": 0.0, "site_moments_μB": {"Ti": [1.16, -1.16], "Pd2": [0.04, -0.04]}, "with_spin_orbit": {"sizes_of_spin_moments_μB": {"Ti": 1.17}}, "without_it_on_the_same_k_points": {"sizes_of_spin_moments_μB": {"Ti": 1.18}}, "list_of_orders": [{"order": "the ground state's order (spins opposed in none of the Ti–Ti pairs at 3.40 Å, all at 4.46 Å and half at 7.28 Å)", "energy_meV_per_magnetic_atom": -29}, {"order": "parallel spins", "energy_meV_per_magnetic_atom": 0}, {"order": "spins opposed in none of the Ti–Ti pairs at 3.40 Å, none at 4.46 Å and all at 7.28 Å", "energy_meV_per_magnetic_atom": 2.2}, {"order": "spins opposed in all of the Ti–Ti pairs at 3.40 Å, none at 4.46 Å and none at 7.28 Å", "energy_meV_per_magnetic_atom": 26}]}, "structure": {"cell": {"a": 4.511, "b": 13.964, "c": 3.349}, "sites": [["Hf", "4i", 0, 0.3419, 0], ["Ti", "2a", 0, 0, 0], ["Pd", "2c", 0.5, 0, 0.5], ["Pd", "4j", 0, 0.1798, 0.5]], "relaxed_in": "r²SCAN", "starting_structure": "a calculated one from the Alexandria database"}, "ground_state": {"method": "r²SCAN", "program": "dft", "energy_above_hull_meV_per_atom": 85}, "notes_on_the_results": {"notes": ["By their coarse meshes of k-points, the list's energies can be several meV off.", "The crystal's relaxation moved far from the starting structure.", "Spins are parallel out to 3.35 Å, and opposed in all of the Ti–Ti pairs at 4.51 Å and in all at 5.62 Å. The spins form alternating (110) layers, 4.3 Å apart.", "This is the lowest state found from 27 collinear starts. The list's distances and energies, per Ti, are from rougher runs with fewer k-points, on one structure close to the final one. With the two compared states relaxed and with the full k-points, this state lies 23 meV per Ti below parallel spins. The list leaves out further states, from +47 up.", "Parallel spins gain 101 meV per Ti over the state without moments, to which they first led, when they are relaxed from the opposed order's symmetrised structure and larger moments. That shifts atoms by up to 0.52 Å, and the gain includes any tilts or other moves that come with it. The comparison of the orders is with that state."]}}